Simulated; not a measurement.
{"material": "Fm-3m TaN(100) on Fd-3m YNi₂(100)", "family": "joints between two conductors", "design": {"substrate": "YNi2", "film": "TaN Fm-3m", "fit": 1}, "method": "One abrupt interface between two stoichiometric slabs in vacuum, at 0 K, with the film strained to the substrate. Indices are on the axes of each space group's standard setting. Each crystal was relaxed beforehand in r²SCAN+rVV10 in VASP. The learned potential PET-MAD ranked its faces and endings, and with D3 chose the arrangement, and but for magnetic metals and some other magnets set the film's thinning and inner displacements and each slab's far face, which DFT holds as they are. r²SCAN+rVV10 in our DFT code (PAW, 480 eV, dipole correction) relaxed up to 6 Å on each side of the interface, and the same atoms of each slab alone, for up to three pairs of endings. The values are those of the pair with the highest work of separation less the cost of its two cuts, which is the potential's less what the bare slabs gain in DFT.", "check_against_measurements": {"summary": "The works were compared with published values for 30 pairs. The 6 pairs of solid elements, whose values rest on estimated surface energies, were 0.27 J/m² off (root mean square), but the 24 of a metal on a carbide, nitride or boride, mostly measured as liquid drops and then raised by 28% (the median by which the solid metals' calculated surface energies exceed their liquids' measured surface tensions), were 1.3 J/m² too high on average, and their differences hardly beat predicting none (1.15 against 1.26 J/m²). The work functions of 41 faces, nearly all of elements, were 0.31 eV off, and 0.11 eV too low on average. Works between other compounds, and the distance, are unchecked. About a fifth of the library was added after this comparison: most of its magnets, ordered alloys and semimetals, every crystal of over 24 atoms, and those with Pr, Nd or a noble gas.", "properties": {"work of separation": {"bar": "missed, with an error in a change of 1.18 J/m², against a bar of 0.45 and 1.44 for predicting no change", "least_change_taken_as_resolved": "1.45 J/m²"}, "contact potential": {"bar": "missed, with an error in a change of 0.41 eV, against a bar of 0.30 and 0.82 for predicting no change", "least_change_taken_as_resolved": "0.45 eV"}}}, "warnings": ["Nothing tests how far the two crystals would react in time, or whether this interface could be grown. Other faces, endings or oxygen contents can give very different values."], "substrate": {"formula": "YNi2", "space_group": "Fd-3m", "lattice_lengths_A": [7.101, 7.101, 7.101], "face": "(100)", "cells_in_the_ending": 1, "outer_planes_before_relaxing": "Ni₂, Y at 0.9 Å, Ni₂ at 1.8 Å, Y at 2.7 Å", "on_the_relaxed_bare_face": "each element's outermost atom lies at a depth of 0.0 Å for Ni and 0.2 Å for Y", "bare_work_function_eV": 3.96}, "film": {"formula": "TaN", "space_group": "Fm-3m", "lattice_lengths_A": [4.389, 4.389, 4.389], "face": "(100)", "cells_in_the_ending": 1, "outer_planes_before_relaxing": "TaN, TaN at 2.2 Å", "on_the_relaxed_bare_face": "each element's outermost atom lies at a depth of 0.0 Å for N and 0.4 Å for Ta", "note": "The lattice lengths are the unstrained crystal's, and the bare levels the strained film's.", "bare_work_function_eV": 2.8}, "fit": "5 cells of TaN(100) on 2 of YNi₂(100), with [031] along [001], in 50.4 Å² and 102 atoms; the film is strained by +2.3% and +2.3% in the plane and −0.7% along its normal", "values": {"work_of_separation_J_per_m2": 2.92, "shortest_distance_across_A": 1.99, "contact_potential_eV": -1.16}, "standard_errors": {}, "definitions": {"work_of_separation_J_per_m2": "The energy to part the interface into two relaxed slabs, with the film still strained.", "shortest_distance_across_A": "The shortest distance between an atom of the substrate and one of the film.", "contact_potential_eV": "The film's work function less the substrate's, on the bare faces that join."}, "search": ["the learned potential PET-MAD, with D3's dispersion, relaxed 32 placings of 2 pairs of endings, and has a work of separation of 2.74 J/m² for this one", "YNi₂ ends, before relaxing and in one cell of its face, in Ni₂, Y at 0.9 Å, Ni₂ at 1.8 Å, Y at 2.7 Å", "TaN ends, before relaxing and in one cell of its face, in TaN, TaN at 2.2 Å"], "other_endings": ["in the same DFT with YNi₂ ending in Y, Ni₂ at 0.9 Å, Y at 1.8 Å, Ni₂ at 2.7 Å, which ranks 0.29 J/m² behind: contact potential +0.00 eV and work of separation 2.56 J/m², with a bare work function of 2.80 eV for YNi₂ and N–Y nearest across (its joined cell's furthest atom, of Ta, moved 0.96 Å; less sure, for a rearranged bare slab)"], "bonding": "shortest distance across 1.99 Å (N–Ni, the film's atom first); contacts within 1.17 times their covalent radii and 0.7 Å of both atoms' shortest: N–Ni 5.9 per nm² at 1.99–2.01 Å, N–Y 4.0 per nm² at 2.37–2.39 Å, Ta–Ni 13.9 per nm² at 2.50–2.73 Å, Ta–Y 2.0 per nm² at 3.03 Å", "structure": {"cell_A": [[5.021, 5.021, 0.0], [-5.021, 5.021, 0.0], [0.0, 0.0, 38.4]], "symbols": "Y Ni Ni Y Ni Ni Y Ni Ni Y Ni Ni Y Ni Ni Y Ni Ni Y Ni Ni Y Ni Ni Y Ni Ni Y Ni Ni Y Ni Ni Y Ni Ni Y Ni Ni Y Ni Ni Ta N Ta N Ta N Ta N Ta N Ta N Ta N Ta N Ta N Ta N Ta N Ta N Ta N Ta N Ta N Ta N Ta N Ta N Ta N Ta N Ta N Ta N Ta N Ta N Ta N Ta N Ta N Ta N Ta N Ta N", "substrate_atoms": 42, "positions_from_the_learned_potential_A": [[0.01, 2.5, 6.93], [-2.51, 6.26, 7.97], [2.51, 3.78, 7.97], [0.0, 10.04, 8.82], [1.23, 2.51, 9.61], [-1.23, 7.53, 9.61], [-2.51, 5.02, 10.56], [0.0, 3.76, 11.41], [0.0, 1.26, 11.41], [2.51, 2.51, 12.3], [-1.26, 5.02, 13.18], [-3.77, 5.02, 13.18], [0.01, 2.49, 14.08], [-2.46, 6.28, 14.9], [2.52, 3.8, 14.91], [-4.95, 4.99, 15.97], [1.34, 2.48, 16.54], [-1.32, 7.65, 16.71], [-2.37, 4.28, 18.06], [0.17, 3.71, 18.11], [0.21, 1.31, 18.3], [0.01, 7.53, 6.93], [2.51, 6.26, 7.97], [-2.51, 3.78, 7.97], [0.0, 5.01, 8.82], [1.23, 7.53, 9.61], [-1.23, 2.51, 9.61], [2.51, 5.02, 10.56], [0.0, 8.78, 11.41], [0.0, 6.28, 11.41], [2.51, 7.53, 12.3], [3.77, 5.02, 13.18], [1.26, 5.02, 13.18], [-0.01, 7.56, 14.08], [2.47, 6.25, 14.94], [-2.53, 3.76, 14.96], [-0.06, 5.06, 15.85], [1.16, 7.48, 16.74], [-1.23, 2.4, 16.58], [2.41, 5.25, 17.94], [-0.13, 8.88, 18.63], [-0.26, 6.38, 18.45], [-2.31, 3.34, 31.14], [-3.3, 5.35, 31.47], [-3.12, 5.36, 29.22], [-2.11, 3.36, 29.04], [-2.32, 3.4, 26.88], [-3.34, 5.41, 26.99], [-3.18, 5.55, 24.82], [-2.08, 3.39, 24.75], [-2.1, 3.29, 22.55], [-2.99, 5.29, 22.69], [-3.37, 5.54, 20.56], [-2.19, 3.52, 20.41], [0.7, 2.33, 31.14], [-0.29, 4.34, 31.47], [-0.11, 4.36, 29.22], [0.9, 2.36, 29.04], [0.69, 2.4, 26.88], [-0.33, 4.41, 26.99], [-0.02, 4.54, 24.83], [0.98, 2.58, 24.73], [0.8, 2.23, 22.6], [-0.15, 4.29, 22.65], [-0.01, 4.54, 20.42], [0.93, 2.53, 20.41], [1.71, 5.34, 31.14], [0.72, 7.36, 31.47], [0.89, 7.37, 29.22], [1.9, 5.37, 29.04], [1.69, 5.41, 26.88], [0.67, 7.42, 26.99], [0.91, 7.24, 24.82], [2.09, 5.34, 24.71], [1.75, 5.47, 22.54], [0.86, 7.55, 22.65], [0.97, 7.34, 20.46], [2.09, 5.37, 20.4], [-0.3, 9.36, 31.14], [-1.29, 1.33, 31.47], [-1.12, 1.35, 29.22], [-0.1, 9.39, 29.04], [-0.31, 9.43, 26.88], [-1.34, 1.4, 26.99], [-0.93, 1.32, 24.81], [0.03, 9.3, 24.75], [-0.1, 9.55, 22.61], [-1.25, 1.3, 22.64], [-1.08, 1.59, 20.45], [-0.16, 9.32, 20.52], [-1.3, 6.35, 31.14], [2.72, 3.34, 31.47], [2.9, 3.36, 29.22], [-1.11, 6.38, 29.04], [-1.32, 6.41, 26.88], [2.68, 3.41, 26.99], [3.03, 3.35, 24.83], [-1.13, 6.39, 24.62], [-1.05, 6.39, 22.43], [2.88, 3.44, 22.6], [2.95, 3.16, 20.46], [-1.27, 6.28, 20.16]], "relaxed_positions_A": [[0.01, 2.5, 6.93], [-2.51, 6.26, 7.97], [2.51, 3.78, 7.97], [0.0, 10.04, 8.82], [1.23, 2.51, 9.61], [-1.23, 7.53, 9.61], [-2.51, 5.02, 10.56], [0.0, 3.76, 11.41], [0.0, 1.26, 11.41], [2.51, 2.51, 12.3], [-1.26, 5.02, 13.18], [-3.77, 5.02, 13.18], [0.01, 2.51, 14.09], [-2.46, 6.28, 14.93], [2.5, 3.8, 14.91], [-4.96, 4.97, 15.92], [1.32, 2.52, 16.55], [-1.32, 7.66, 16.68], [-2.32, 4.28, 18.16], [0.29, 3.42, 18.45], [0.24, 1.16, 18.21], [0.01, 7.53, 6.93], [2.51, 6.26, 7.97], [-2.51, 3.78, 7.97], [0.0, 5.01, 8.82], [1.23, 7.53, 9.61], [-1.23, 2.51, 9.61], [2.51, 5.02, 10.56], [0.0, 8.78, 11.41], [0.0, 6.28, 11.41], [2.51, 7.53, 12.3], [3.77, 5.02, 13.18], [1.26, 5.02, 13.18], [-0.01, 7.51, 14.09], [2.48, 6.26, 14.97], [-2.51, 3.75, 14.96], [-0.07, 5.03, 15.94], [1.16, 7.52, 16.75], [-1.2, 2.43, 16.65], [2.37, 5.35, 18.01], [-0.19, 8.9, 18.61], [-0.28, 6.47, 18.47], [-2.26, 3.58, 31.15], [-3.25, 5.59, 31.48], [-3.08, 5.6, 29.22], [-2.06, 3.6, 29.04], [-2.27, 3.64, 26.88], [-3.3, 5.65, 26.99], [-3.26, 5.82, 24.84], [-2.11, 3.66, 24.78], [-2.13, 3.55, 22.57], [-2.99, 5.6, 22.67], [-3.36, 5.88, 20.52], [-2.22, 3.72, 20.47], [0.75, 2.57, 31.15], [-0.24, 4.58, 31.48], [-0.06, 4.6, 29.22], [0.95, 2.6, 29.04], [0.74, 2.64, 26.88], [-0.28, 4.65, 26.99], [0.01, 4.85, 24.84], [0.96, 2.86, 24.66], [0.82, 2.61, 22.5], [-0.18, 4.58, 22.67], [0.03, 4.82, 20.5], [0.99, 2.87, 20.23], [1.76, 5.58, 31.15], [0.76, 7.6, 31.48], [0.94, 7.61, 29.22], [1.95, 5.61, 29.04], [1.74, 5.65, 26.88], [0.72, 7.66, 26.99], [0.9, 7.46, 24.82], [2.12, 5.64, 24.68], [1.76, 5.73, 22.51], [0.86, 7.83, 22.67], [0.9, 7.56, 20.5], [2.14, 5.62, 20.37], [-0.25, 9.6, 31.15], [-1.24, 1.57, 31.48], [-1.07, 1.59, 29.22], [-0.05, 9.63, 29.04], [-0.26, 9.66, 26.88], [-1.29, 1.64, 26.99], [-0.9, 1.62, 24.85], [0.02, 9.54, 24.73], [-0.08, 9.89, 22.62], [-1.24, 1.62, 22.66], [-0.98, 1.77, 20.43], [-0.1, 9.58, 20.5], [-1.26, 6.59, 31.15], [2.77, 3.58, 31.48], [2.95, 3.6, 29.22], [-1.06, 6.62, 29.04], [-1.27, 6.65, 26.88], [2.73, 3.65, 26.99], [3.04, 3.68, 24.85], [-1.21, 6.66, 24.66], [-1.03, 6.69, 22.47], [2.91, 3.74, 22.63], [3.01, 3.44, 20.53], [-1.27, 6.49, 20.22]], "largest_force_eV_per_A": 0.076}, "run_times": ["structure search with the learned potential PET-MAD and D3 (102 atoms): 202 s on 16 vCPUs (Intel Xeon).", "r²SCAN+rVV10 relaxation of a slab in our DFT code, 5 runs (42 to 102 atoms): 56 to 852 s each on 16 vCPUs (Intel Xeon).", "r²SCAN+rVV10 single point of a slab in our DFT code, 5 runs (42 to 102 atoms): 77 to 481 s each on 16 vCPUs (Intel Xeon)."]}